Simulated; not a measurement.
{"formula": "CePt3Al5", "space_group": "Pnma", "property": "electric field gradients and quadrupole couplings", "method": {"name": "r²SCAN", "program": "dft", "known_error": "In our tests on 74 crystals, none a known magnet or with a U, 83 quadrupole couplings lay typically 10% from the measured ones, but small ones can be far off, and in four salts with nearly degenerate d orbitals Fe's Mössbauer splittings were mostly 1.6 to 3 times too large."}, "notes": ["Spin–orbit coupling is left out, which can move the gradients at and beside Ce and Pt. In our tests it moved some heavy elements' by next to nothing, and Bi's in Bi₂Se₃ by over half.", "The gradients are those of the magnetic state, whose order, uneven filling of the orbitals or slight distortion can give a site a gradient or an asymmetry that the structure's symmetry forbids.", "The remaining notes are on the crystal's structure and ground state.", "r²SCAN leaves the 4f electron of trivalent Ce at the Fermi level, which can make an insulator a metal. A partly filled 4f shell has several states in r²SCAN, and a calculation can end in one that is up to 0.1 eV per atom above the lowest.", "r²SCAN can give a metal moments that are too large, or that the real one lacks, and can choose the wrong order."], "caution": "Some of these results are doubtful; see the notes after them.", "values": {"sites": null}, "structure": {"cell": {"a": 20.651, "b": 4.142, "c": 7.32}, "sites": [["Ce", "4c", 0.1401, 0.25, 0.1173], ["Pt", "4c", 0.2379, 0.25, 0.6187], ["Pt", "4c", 0.4157, 0.25, 0.9214], ["Pt", "4c", 0.4279, 0.25, 0.3377], ["Al", "4c", 0.0171, 0.25, 0.3872], ["Al", "4c", 0.1173, 0.25, 0.6443], ["Al", "4c", 0.2914, 0.25, 0.9276], ["Al", "4c", 0.2996, 0.25, 0.3126], ["Al", "4c", 0.4927, 0.25, 0.6319]], "relaxed_in": "r²SCAN", "starting_structure": "a measured one from the Crystallography Open Database"}, "ground_state": {"method": "r²SCAN", "program": "dft", "energy_above_hull_meV_per_atom": 0, "magnetic_order": "antiferromagnetic", "kind_of_order_is_decided_in_this_method": false}, "notes_on_the_results": {"notes": ["The gradients are for atoms at rest. Vzz is the tensor's principal value of largest size, in 10²¹ V/m², and η its asymmetry. A site's number counts its element's sites in the structure's order. None is given as a value, since a gradient at Pt didn't settle.", "At Pt1, Vzz = +15.2 at 44° to its shortest bond (to Al) and η = 0.15.", "At Pt2, Vzz = −10.1 towards a neighbouring Al and η = 0.03.", "The gradient at Pt3 didn't settle, since its Vzz of about +4.23 changes by 1.29 on a coarser mesh of k-points.", "Vzz at other sites: Ce −8.91, Al1 +1.57 (with η = 0.89, so of unsure sign), Al2 +0.84, Al3 −0.74, Al4 −0.70, Al5 −0.65. Vzz at Ce is unsure, since the f shell may be partly filled, and this calculation can't be relied on for which of its orbitals are filled.", "At another element's site that isn't called unsure, a coarser mesh of k-points may change the gradient by up to a quarter, or by 0.04 × 10²¹ V/m² where it is small.", "The remaining notes are on the crystal's structure and ground state.", "The magnetic order is undecided, since the lowest states are too close to rank with confidence."]}, "run_times": {"this_property": ["r²SCAN single point with electric field gradients, 2 runs (72 atoms, spin-polarised, 800 eV cutoff): 32 min (50 k-points) and 43 min (80 k-points) on 32 vCPUs (Intel Xeon).", "r²SCAN single point, with its SCF unconverged (72 atoms, 72 k-points, spin-polarised): 32 min on 16 vCPUs (Intel Xeon).", "r²SCAN single point, unfinished (72 atoms, 72 k-points, spin-polarised): 5.0 h on 32 vCPUs (Intel Xeon).", "Together these used 208 vCPU-hours."]}}